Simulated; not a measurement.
{"formula": "Ag2GeS3", "space_group": "Cc", "property": "point defect", "of": {"defect": "S vacancy", "site": ["S", "4a", 0.1406, 0.0812, 0.3997]}, "method": {"name": "r²SCAN supercell at one k-point, searched from several starting structures in PBEsol, corrected for its size, and set against HSE06's band edges", "program": "VASP 6.6.1, with our DFT code for the band edges and the permittivity, and pydefect 0.10.1 for the correction", "known_error": "Seven anion vacancies' levels were 0.6 eV from measured ones on average; formation energies were 0.5 eV off for Schottky and Frenkel pairs, nearly all in halides, and a like calculation of neutral oxygen vacancies was 0.8 eV off."}, "notes": ["The remaining notes are on the crystal's structure and ground state.", "r²SCAN puts Cu's and Ag's filled d levels too high, so such a compound's gap is typically 0.6 to 1.1 eV too narrow, and can close."], "caution": "Some of these results are doubtful; see the notes after them.", "structure": {"cell": {"a": 6.739, "b": 12.371, "c": 6.639, "beta": 105.44}, "sites": [["Ag", "4a", 0, 0.0971, 0], ["Ag", "4a", 0.0213, 0.2593, 0.5112], ["Ge", "4a", 0.4751, 0.0804, 0.4801], ["S", "4a", 0.1058, 0.4334, 0.3427], ["S", "4a", 0.1252, 0.2753, 0.9027], ["S", "4a", 0.1406, 0.0812, 0.3997]], "relaxed_in": "r²SCAN", "starting_structure": "a calculated one from the Open Quantum Materials Database"}, "values": {"host_band_gap_eV": 1.54, "stable_charges": [0], "further_charges_may_be_stable": true, "transition_levels": [], "formation_energy_with_fermi_level_at_valence_band_top_eV": {"0": 0.68}, "formation_energy_with_fermi_level_in_mid_gap_eV": 0.68, "growth_for_these_energies": {"favours_the_defect": "most", "chemical_potentials_from_elements_at_0_K_eV": {"S": -0.56}, "in_equilibrium_with": ["elemental Ag", "solid GeS₂ from the Materials Project", "solid Ag₁₀Ge₃S₁₁ (structure by analogy)"]}, "opposite_growth": {"chemical_potentials_from_elements_at_0_K_eV": {"S": 0.0}, "in_equilibrium_with": ["elemental S"], "adds_to_formation_energy_eV": 0.56}}, "ground_state": {"method": "r²SCAN", "program": "our DFT code", "energy_above_hull_meV_per_atom": 7, "magnetic_order": "none"}, "notes_on_the_results": {"notes": ["Charges from +2 to 0 were calculated, in a supercell of 48 atoms whose images lie 10.3 Å apart. There, at one mean-value k-point, away from Γ, VASP relaxed eight defect structures with PBEsol, and then, with r²SCAN, the best at each charge that the defect held. A relaxation stops, often at its first step in the second functional, once it is predicted to gain under 4 meV more in the first or 8 meV in the second, and that gain is counted. One that runs out of steps may have up to 50 meV left. The size correction (after Kumagai and Oba) uses a static permittivity taken as 9.9 to 11.6 by axis. In our DFT code's perturbation theory with r²SCAN a polar vibration is too near zero in frequency to fix the permittivity, and that vibration is taken as real and very soft. Of three sites it is on the one that is lowest at a charge of +2, by 0.10 and 0.71 eV in PBEsol. Its other charges were started only there, and on another site its levels may differ.", "Aligned by the mean electrostatic potential, HSE06's valence-band top lies 0.46 eV below r²SCAN's, and its conduction-band bottom 0.20 eV above r²SCAN's, whose gap is 0.87 eV with the supercell's settings. Unless it is said below, a deep level stays put while those edges move, so its depth changes by that edge's shift.", "The defect is neutral at every Fermi level, with no level in the gap.", "At a charge of 0, its nearest Ge (at first 2.17 Å away) moves about 0.45 Å inwards, and its 3 nearest Ag (at first 2.52 to 2.58 Å away) move by 0.5 to 0.7 Å outwards.", "These energies put the crystal 1 meV per atom above its competing phases of other formulas, which is within the functional's error, so it is taken as level with them, which narrows the chemical potentials' range or fixes them.", "No run was made at a negative charge, since the search stops where PBEsol shows no level of the defect's own for more electrons, so such a state isn't ruled out.", "The remaining notes are on the crystal's structure and ground state.", "Started from a learned potential's guess instead, DFT relaxes the crystal into another form, with space group Cc and 21.77 Å³ per atom, which is 7 meV per atom lower.", "The crystal lies 7 meV per atom above another structure of this formula, one from our own calculations in space group Cc too but with its atoms arranged differently."]}, "run_times": {"this_property": ["Our DFT code, r²SCAN single point (12 atoms, 36 k-points): 12 s on 4 vCPUs (AMD EPYC).", "Our DFT code, HSE06 single point with band energies (12 atoms, 4×4×4 k-mesh, bands at 1 k-point): 2.1 min on 16 vCPUs (AMD EPYC).", "Our DFT code, r²SCAN single point with band energies (12 atoms, 80 k-points, bands at 4 k-points): 18 s on 4 vCPUs (AMD EPYC).", "Our DFT code, r²SCAN DFPT Γ-point phonons, permittivity and Born charges with their ground state (12 atoms, 96 k-points, 8×8×8 k-mesh for the density and further k-points of its own for the field's response): 4.8 min on 16 vCPUs (AMD EPYC).", "pydefect, finite-size charge corrections, 5 runs: 2 s each on 4 vCPUs, summing to 10 s.", "Its runs, timed or not, include those on the perfect crystal, and any on an element, but not those behind its hull of competing phases."]}}